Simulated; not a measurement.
{"formula": "BaReN3", "space_group": "C2/c", "property": "Bader charges", "method": {"name": "r²SCAN, with Bader's analysis of the density", "program": "our DFT code", "known_error": "In our tests on over 100 crystals, our DFT code's and VASP's mean charges of an element differed by 0.01 e in the median, and by about 0.3 e at most, in perchlorates, where our DFT code's match a calculation with all the electrons."}, "notes": ["Sites are numbered by element in the order of the structure's list, and are given only where an element's atoms differ by 0.05 e or more.", "A Bader charge is not an oxidation state: in a salt it's usually smaller, and in an alloy it also counts how the atoms share the space.", "Our own script averages the atoms' charges, and gives any maximum of the density on a bond between two like atoms of a non-metal or metalloid to those atoms.", "The values leave out spin–orbit coupling.", "The remaining notes are on the crystal's structure and ground state.", "The gap in r²SCAN is typically 20 to 30% too narrow, by our tests."], "structure": {"cell": {"a": 11.133, "b": 11.326, "c": 6.121, "beta": 102.34}, "sites": [["Ba", "4e", 0, 0.0996, 0.25], ["Ba", "4e", 0, 0.6732, 0.25], ["Re", "8f", 0.2127, 0.4172, 0.261], ["N", "8f", 0.128, 0.1071, 0.6798], ["N", "8f", 0.1381, 0.2849, 0.1819], ["N", "8f", 0.1615, 0.4805, 0.5149]], "relaxed_in": "r²SCAN", "starting_structure": "a calculated one from the Materials Project"}, "values": {"mean_charges_e": {"Ba": 1.58, "Re": 2.28, "N": -1.28}, "charges_of_unlike_sites_e": {"N1": -1.28, "N2": -1.18, "N3": -1.39}, "mean_basin_volumes_Å3": {"Ba": 25.2, "Re": 13.8, "N": 18.4}}, "ground_state": {"method": "r²SCAN", "program": "our DFT code", "energy_above_hull_meV_per_atom": 20, "magnetic_order": "none"}, "notes_on_the_results": {"notes": ["The remaining notes are on the crystal's structure and ground state.", "The crystal lies 20 meV per atom above another structure of this formula, one from our own calculations in space group Pbcm."]}, "run_times": {"this_property": ["Our DFT code, r²SCAN single point with Bader charges (20 atoms, 120 k-points): 19 s on 16 vCPUs (Intel Xeon)."]}}